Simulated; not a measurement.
{"material": "amorphous Si₈₄Sr₁₆ oxynitride with 74% N", "family": "silicate glasses and oxynitrides", "design": {"base": "Si", "second": "Sr", "second_percent": 16, "third": null, "third_percent": 0, "fourth": null, "fourth_percent": 0, "nitrogen": 74}, "nominal_atomic_percent": {"N": 42.42, "O": 14.9, "Si": 35.85, "Sr": 6.83}, "method": "One cell of this glass, which learned potentials quenched from the melt and DFT then relaxed. One cell's values scatter about the glass's. Springs kept the hot anions from pairing. So fast a quench leaves more disorder than a real glass has, and the composition may really crystallise or unmix. VASP then calculated the cells in r²SCAN+rVV10 at one k-point, without spin. A cell counts as relaxed if no force is over 0.15 eV/Å. A learned potential proposes how the ions follow a strain or a field, and directions in which it slides are pinned. That can leave one cell's modulus a fifth too high. The moduli are Voigt's averages, an upper bound. Neighbours are counted within 1.32 times the cation's usual distance to its three nearest anions, and their means are over the cations. The mean bond length averages each kind of bond's median. The formation energy is from the elements' crystals and molecules, whose runs had their own cutoff and k-meshes, with no correction. The electrons' responses are plain r²SCAN's. The spectrum is of independent electrons on a finer mesh, with the empty bands raised by HSE06's shift. Tauc's line is fitted where α is 30,000 to 200,000 per cm, and no gap is given where it ends well below the cells' lowest transitions. The index is at 633 nm, from ε∞ in a finite field, with that spectrum's dispersion.", "check_against_measurements": {"summary": "Against measurements on dense films and bulk glasses of oxides and oxynitrides, this method's mean error, and its root-mean-square error in a change, were: density 1% low and 5% (45 cases); Young's modulus 18% low and 21% (29 cases); index 1% high and 3% (34 cases); dielectric constant κ 3% low and 37% (76 cases); Tauc gap 13% low and 23% (31 cases, and 1 with no value). Over amorphous materials of all sorts, they were 1% high and 2% for 50 bond lengths, and 1% high and 13% for 53 coordination numbers. No formation energy or thermal conductivity was compared.", "properties": {"density": {"bar": "met", "least_change_taken_as_resolved": "12%"}, "Young's modulus": {"bar": "missed, with an error in a change of 21% (23% among films), against a bar of 11% and 64% for predicting no change", "least_change_taken_as_resolved": "26%"}, "refractive index": {"bar": "missed, with an error in a change of 4.1% among films, against a bar of 3.5% and 19% for predicting no change", "least_change_taken_as_resolved": "7%"}, "dielectric constant κ": {"bar": "missed, with an error in a change of 37% (45% among films), against a bar of 15% and 90% for predicting no change", "least_change_taken_as_resolved": "57%"}, "Tauc gap": {"bar": "missed, with an error in a change of 23%, against a bar of 9% and 39% for predicting no change", "least_change_taken_as_resolved": "26%"}, "mean bond length": {"bar": "missed, with an error in a change of 2.7% among films, against a bar of 2% and 22% for predicting no change", "least_change_taken_as_resolved": "4%"}, "mean coordination number": {"bar": "missed, with an error in a change of 13% (15% among films), against a bar of 10% and 69% for predicting no change", "least_change_taken_as_resolved": "17%"}}}, "atoms_in_the_cell": {"N": 44, "O": 15, "Si": 37, "Sr": 7}, "density_g_per_cm3": 3.143, "youngs_modulus_gpa": 136.109, "mean_coordination": 4.409, "mean_bond_length_angstrom": 1.969, "formation_energy_ev_per_atom": -1.585, "bulk_modulus_gpa": 93.38, "shear_modulus_gpa": 54.138, "failures": [], "structure_from_the_learned_potential": {"cubic_cell_side_angstrom": 10.983, "positions_angstrom": {"N": [[6.506, 10.451, 3.16], [2.995, 8.669, 7.371], [5.463, 5.767, 1.325], [1.021, 1.444, 6.675], [3.69, 1.836, 5.493], [8.565, 2.945, 6.881], [10.866, 2.632, 9.02], [9.663, 0.16, 5.379], [7.693, 5.904, 0.092], [1.25, 7.807, 5.21], [5.011, 6.773, 8.235], [3.471, 9.648, 9.852], [5.91, 0.211, 5.377], [3.865, 0.46, 3.239], [9.292, 10.351, 9.201], [6.932, 8.236, 1.889], [1.111, 2.382, 0.756], [2.8, 4.641, 0.621], [0.732, 8.811, 9.956], [4.806, 10.09, 1.084], [5.726, 8.004, 10.545], [1.765, 10.457, 5.401], [0.232, 9.673, 7.248], [3.827, 1.781, 0.692], [3.37, 7.59, 0.945], [1.129, 0.304, 9.466], [10.217, 0.81, 0.355], [5.722, 9.508, 8.188], [5.773, 2.356, 3.567], [0.326, 6.635, 7.535], [1.619, 4.863, 5.022], [9.406, 5.426, 5.881], [8.174, 1.743, 3.645], [10.28, 6.804, 10.148], [2.928, 3.153, 2.951], [4.197, 4.399, 5.018], [7.49, 10.795, 0.523], [10.908, 0.64, 3.076], [9.229, 4.923, 8.696], [7.522, 7.058, 8.544], [2.859, 5.985, 6.841], [7.801, 4.351, 4.403], [3.739, 0.32, 7.411], [1.937, 10.65, 1.122]], "O": [[6.721, 6.285, 6.02], [7.413, 3.755, 1.763], [7.91, 2.595, 9.153], [2.342, 6.751, 9.262], [6.328, 4.438, 7.832], [4.343, 8.89, 4.273], [8.113, 7.233, 4.165], [0.016, 4.022, 7.038], [5.909, 1.93, 7.51], [2.473, 3.466, 7.542], [3.163, 5.945, 2.934], [10.207, 2.883, 4.634], [9.591, 9.205, 0.696], [0.269, 7.466, 1.631], [5.899, 3.679, 10.533]], "Si": [[9.805, 1.331, 4.115], [7.096, 3.004, 7.737], [4.933, 1.105, 6.448], [3.674, 5.983, 1.306], [2.764, 2.994, 1.194], [1.951, 10.138, 10.429], [6.727, 0.94, 3.961], [4.279, 8.736, 0.144], [10.91, 10.114, 8.858], [0.503, 0.854, 1.576], [2.538, 0.779, 6.201], [8.636, 6.208, 9.672], [2.972, 4.443, 6.17], [4.064, 2.132, 3.808], [3.635, 0.319, 1.521], [6.509, 9.86, 1.531], [0.74, 7.181, 9.101], [4.039, 9.818, 8.194], [6.581, 4.602, 0.636], [2.946, 4.612, 3.88], [0.178, 0.013, 6.085], [9.017, 10.611, 10.879], [1.42, 6.349, 5.942], [9.322, 3.209, 8.505], [10.674, 8.096, 0.284], [0.928, 2.818, 7.597], [4.982, 10.308, 4.021], [6.535, 7.099, 0.763], [6.423, 6.049, 7.584], [9.096, 3.752, 5.426], [3.358, 7.107, 7.924], [1.639, 9.008, 6.316], [0.341, 1.608, 10.311], [6.073, 8.05, 8.932], [10.186, 5.423, 7.351], [8.048, 5.95, 5.046], [7.244, 3.198, 3.284]], "Sr": [[5.849, 1.191, 10.326], [7.992, 10.074, 7.05], [0.261, 4.988, 1.18], [3.967, 4.43, 9.41], [9.069, 9.105, 3.152], [5.492, 6.896, 3.833], [2.144, 8.688, 3.022]]}}, "structure_relaxed_by_dft": {"cubic_cell_side_angstrom": 10.985, "positions_angstrom": {"N": [[6.529, 10.449, 3.167], [2.994, 8.668, 7.374], [5.459, 5.765, 1.332], [1.013, 1.444, 6.666], [3.696, 1.815, 5.49], [8.559, 2.945, 6.871], [10.866, 2.625, 9.009], [9.658, 0.164, 5.373], [7.671, 5.893, 0.087], [1.252, 7.808, 5.209], [5.008, 6.765, 8.222], [3.473, 9.647, 9.861], [5.911, 0.204, 5.379], [3.879, 0.456, 3.234], [9.294, 10.376, 9.195], [6.942, 8.237, 1.888], [1.132, 2.375, 0.746], [2.814, 4.639, 0.613], [0.738, 8.811, 9.957], [4.812, 10.078, 1.096], [5.715, 7.988, 10.547], [1.769, 10.457, 5.402], [0.222, 9.665, 7.242], [3.851, 1.78, 0.692], [3.368, 7.597, 0.97], [1.125, 0.299, 9.467], [10.22, 0.823, 0.36], [5.719, 9.506, 8.192], [5.78, 2.356, 3.594], [0.32, 6.637, 7.539], [1.609, 4.874, 5.014], [9.407, 5.427, 5.88], [8.18, 1.752, 3.649], [10.261, 6.826, 10.149], [2.938, 3.151, 2.942], [4.189, 4.375, 5.024], [7.486, 10.796, 0.513], [10.929, 0.657, 3.081], [9.231, 4.922, 8.703], [7.521, 7.056, 8.543], [2.848, 5.982, 6.843], [7.825, 4.373, 4.366], [3.733, 0.32, 7.424], [1.943, 10.661, 1.123]], "O": [[6.712, 6.273, 6.009], [7.379, 3.728, 1.745], [7.915, 2.584, 9.15], [2.341, 6.749, 9.264], [6.325, 4.428, 7.827], [4.356, 8.889, 4.269], [8.132, 7.281, 4.205], [10.981, 4.02, 7.03], [5.903, 1.922, 7.517], [2.469, 3.457, 7.525], [3.144, 5.934, 2.928], [10.221, 2.893, 4.63], [9.593, 9.228, 0.683], [0.254, 7.506, 1.644], [5.872, 3.687, 10.507]], "Si": [[9.812, 1.34, 4.113], [7.094, 2.993, 7.732], [4.928, 1.092, 6.458], [3.679, 5.982, 1.304], [2.777, 2.991, 1.184], [1.952, 10.142, 10.433], [6.739, 0.938, 3.973], [4.277, 8.732, 0.151], [10.91, 10.119, 8.85], [0.514, 0.86, 1.572], [2.535, 0.78, 6.203], [8.632, 6.2, 9.68], [2.955, 4.448, 6.168], [4.065, 2.13, 3.811], [3.648, 0.317, 1.518], [6.518, 9.864, 1.536], [0.733, 7.171, 9.11], [4.035, 9.816, 8.203], [6.562, 4.599, 0.622], [2.945, 4.6, 3.882], [0.174, 0.012, 6.083], [9.018, 10.634, 10.874], [1.406, 6.35, 5.943], [9.324, 3.212, 8.496], [10.667, 8.111, 0.274], [0.914, 2.818, 7.587], [4.998, 10.311, 4.016], [6.535, 7.096, 0.768], [6.423, 6.041, 7.583], [9.098, 3.755, 5.42], [3.352, 7.102, 7.922], [1.639, 9.009, 6.319], [0.346, 1.614, 10.308], [6.064, 8.04, 8.933], [10.18, 5.43, 7.357], [8.055, 5.963, 5.044], [7.239, 3.198, 3.277]], "Sr": [[5.862, 1.187, 10.304], [8.019, 9.984, 7.043], [0.348, 5.054, 1.394], [3.936, 4.425, 9.392], [9.087, 9.125, 3.148], [5.492, 6.899, 3.831], [2.152, 8.741, 3.047]]}}, "run_times": ["melt and quench on the learned potential PET-MAD-S 1.6 (with VASP's single points, to correct its pressure), 6 runs (101 to 103 atoms): 3,390 to 4,184 s each on 4 vCPUs (Intel Xeon).", "r²SCAN+rVV10 relaxation in VASP, 6 runs (101 to 103 atoms): 363 to 1,553 s each on 16 vCPUs (AMD EPYC, Intel Xeon).", "r²SCAN response to a field in VASP, 4 runs (101 to 103 atoms): 918 to 1,222 s each on 16 vCPUs (AMD EPYC, Intel Xeon).", "r²SCAN+rVV10 force constants in VASP, 4 runs (101 to 103 atoms): 419 to 800 s each on 16 vCPUs (AMD EPYC, Intel Xeon).", "r²SCAN+rVV10 elastic constants in VASP, 6 runs (101 to 103 atoms): 808 to 1,612 s each on 16 vCPUs (AMD EPYC).", "HSE06 levels in VASP, 4 runs (101 to 103 atoms): 151 to 218 s each on 16 vCPUs (AMD EPYC).", "r²SCAN optical spectrum in VASP, 4 runs (101 to 103 atoms): 521 to 800 s each on 16 vCPUs (AMD EPYC)."]}